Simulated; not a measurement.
{"formula": "LaNb3O9", "space_group": "P2_1/m", "property": "phonon spectrum", "method": {"name": "harmonic phonons by finite displacements in r²SCAN", "program": "Our DFT code for the forces and phonopy 4.13 for the interpolation, with our own scripts for the force constants and sums", "known_error": "In our tests of r²SCAN, 11 of 136 crystals with a measured structure had an imaginary mode, and in 7 crystals whose lowest mode was at 20i to 73i cm⁻¹, VASP's lay within 9 cm⁻¹ of it."}, "notes": ["The force constants are from frozen waves at 8 distinct wavevectors, on a superlattice that is at least 10 Å across.", "The LO–TO splitting is from Born charges and ε∞ found by perturbation theory in our DFT code with r²SCAN.", "The zone's boundary is listed only where a wave doubles the cell.", "The dispersion's lines are in the reciprocal axes of the conventional cell, and run from Γ up to the wave that doubles the primitive cell. A point with * is interpolated, which is least sure for the lowest branches, and can make a real mode imaginary. At ζ = 0 the longitudinal modes have their shift for that direction.", "A negative frequency is an imaginary one.", "Wavevectors q are in the reciprocal axes of the conventional cell.", "The remaining notes are on the crystal's structure and ground state.", "In a wide-gap oxide of Ti, V, Nb, Ta, Mo or W, the gap in r²SCAN is typically 0 to 15% below the measured edge of absorption, by our tests."], "caution": "Some of these results are doubtful; see the notes after them.", "structure": {"cell": {"a": 5.479, "b": 7.592, "c": 8.216, "beta": 91.99}, "sites": [["La", "2e", 0.033, 0.25, 0.4358], ["Nb", "2a", 0, 0, 0], ["Nb", "4f", 0.4774, 0.0079, 0.7014], ["O", "2e", 0.08, 0.25, 0.9868], ["O", "2e", 0.3599, 0.25, 0.6636], ["O", "2e", 0.4487, 0.25, 0.3105], ["O", "4f", 0.157, 0.5511, 0.7879], ["O", "4f", 0.2692, 0.5357, 0.4658], ["O", "4f", 0.3156, 0.5468, 0.1219]], "relaxed_in": "r²SCAN", "starting_structure": "a calculated one from the Alexandria database"}, "values": {"has_imaginary_modes": true, "most_imaginary_frequency_cm-1": -222, "most_imaginary_at": "Γ", "highest_frequency_cm-1": 941, "optical_frequencies_at_gamma_cm-1": [-222, 52, 63, 75, 83, 105, 107, 127, 131, 131, 151, 154, 157, 166, 177, 177, 184, 189, 190, 206, 213, 214, 217, 221, 237, 240, 263, 267, 269, 275, 275, 293, 296, 309, 316, 322, 334, 336, 341, 351, 351, 353, 357, 358, 374, 379, 383, 397, 398, 401, 410, 423, 434, 436, 452, 463, 464, 466, 471, 489, 522, 531, 535, 549, 558, 593, 599, 629, 631, 634, 793, 836, 845, 910, 927], "frequencies_at_zone_boundary_cm-1": {"q = (0, 0, 1/2)": [-220, 36, 51, 72, 73, 83, 85, 92, 96, 111, 115, 131, 136, 137, 145, 149, 162, 166, 177, 192, 193, 201, 201, 209, 219, 230, 241, 242, 262, 262, 270, 271, 281, 298, 306, 306, 322, 329, 333, 334, 336, 336, 352, 355, 357, 361, 364, 368, 383, 391, 391, 400, 417, 424, 427, 444, 444, 460, 464, 466, 470, 481, 513, 523, 530, 540, 557, 561, 595, 628, 633, 634, 682, 823, 864, 892, 909, 923], "q = (1/2, 0, 0)": [-214, 48, 62, 64, 73, 84, 97, 104, 110, 111, 119, 119, 127, 142, 150, 163, 169, 171, 172, 187, 194, 195, 205, 217, 220, 227, 232, 233, 248, 253, 259, 265, 269, 287, 297, 298, 310, 318, 330, 333, 343, 346, 351, 356, 357, 357, 380, 383, 383, 394, 401, 410, 411, 414, 423, 432, 450, 455, 466, 482, 483, 484, 499, 510, 532, 539, 552, 554, 599, 619, 621, 643, 755, 815, 835, 858, 922, 925], "q = (1/2, 0, 1/2)": [-214, 53, 60, 70, 78, 83, 84, 96, 105, 108, 119, 132, 141, 150, 155, 157, 158, 162, 175, 178, 190, 194, 203, 204, 216, 235, 237, 243, 259, 262, 262, 267, 269, 276, 283, 295, 304, 321, 330, 335, 337, 340, 342, 342, 342, 360, 363, 372, 383, 385, 396, 399, 410, 414, 435, 439, 452, 462, 464, 481, 485, 486, 493, 527, 534, 540, 546, 576, 597, 619, 624, 638, 764, 792, 844, 845, 922, 927], "q = (0, 1/2, 0)": [54, 54, 71, 71, 95, 95, 123, 123, 132, 132, 158, 158, 164, 164, 175, 175, 182, 182, 194, 194, 201, 201, 220, 220, 230, 230, 236, 236, 239, 239, 270, 270, 283, 283, 291, 291, 312, 312, 315, 315, 346, 346, 356, 356, 364, 364, 368, 368, 382, 382, 410, 410, 413, 413, 431, 431, 440, 440, 457, 457, 507, 507, 516, 516, 528, 528, 587, 587, 618, 618, 619, 619, 818, 818, 837, 837, 920, 920], "q = (0, 1/2, 1/2)": [73, 73, 81, 81, 107, 107, 113, 113, 141, 141, 150, 150, 156, 156, 169, 169, 181, 181, 188, 188, 203, 203, 218, 218, 236, 236, 246, 246, 255, 255, 268, 268, 290, 290, 293, 293, 314, 314, 331, 331, 332, 332, 341, 341, 361, 361, 369, 369, 394, 394, 413, 413, 417, 417, 436, 436, 443, 443, 456, 456, 503, 503, 514, 514, 524, 524, 586, 586, 609, 609, 628, 628, 787, 787, 871, 871, 917, 917], "q = (1/2, 1/2, 1/2)": [74, 74, 84, 84, 97, 97, 109, 109, 144, 144, 146, 146, 154, 154, 175, 175, 188, 188, 198, 198, 209, 209, 218, 218, 225, 225, 239, 239, 257, 257, 270, 270, 284, 284, 298, 298, 316, 316, 325, 325, 340, 340, 347, 347, 352, 352, 365, 365, 387, 387, 391, 391, 414, 414, 433, 433, 443, 443, 462, 462, 508, 508, 520, 520, 543, 543, 572, 572, 591, 591, 635, 635, 816, 816, 821, 821, 926, 926], "q = (1/2, 1/2, 0)": [74, 74, 86, 86, 90, 90, 119, 119, 128, 128, 149, 149, 159, 159, 175, 175, 188, 188, 200, 200, 201, 201, 218, 218, 228, 228, 238, 238, 253, 253, 280, 280, 288, 288, 299, 299, 305, 305, 328, 328, 334, 334, 356, 356, 364, 364, 381, 381, 384, 384, 403, 403, 414, 414, 423, 423, 453, 453, 454, 454, 511, 511, 519, 519, 538, 538, 574, 574, 576, 576, 640, 640, 802, 802, 844, 844, 924, 924]}, "dispersion_cm-1": {"(ζ, 0, 0)": {"ζ = 0": [-222, 0, 0, 0, 52, 63, 75, 83, 105, 108, 127, 131, 135, 151, 154, 162, 172, 177, 177, 188, 189, 206, 213, 214, 217, 219, 221, 237, 263, 267, 268, 275, 275, 291, 293, 296, 316, 322, 327, 334, 336, 341, 351, 353, 357, 358, 372, 379, 383, 397, 398, 401, 405, 423, 423, 436, 438, 452, 463, 465, 466, 489, 514, 522, 531, 535, 558, 563, 599, 629, 631, 634, 716, 836, 845, 881, 910, 927], "ζ = 1/4*": [-218, 47, 50, 61, 72, 84, 88, 90, 94, 114, 119, 122, 124, 136, 151, 164, 167, 170, 179, 188, 203, 209, 212, 216, 219, 219, 230, 233, 239, 259, 262, 272, 276, 287, 301, 309, 310, 316, 331, 333, 339, 339, 353, 353, 355, 365, 370, 380, 383, 395, 399, 407, 408, 414, 420, 432, 446, 459, 462, 471, 476, 488, 507, 514, 531, 544, 552, 557, 591, 621, 631, 642, 738, 835, 845, 850, 921, 927], "ζ = 1/2": [-214, 48, 62, 64, 73, 84, 97, 104, 110, 111, 119, 119, 127, 142, 150, 163, 169, 171, 172, 187, 194, 195, 205, 217, 220, 227, 232, 233, 248, 253, 259, 265, 269, 287, 297, 298, 310, 318, 330, 333, 343, 346, 351, 356, 357, 357, 380, 383, 383, 394, 401, 410, 411, 414, 423, 432, 450, 455, 466, 482, 483, 484, 499, 510, 532, 539, 552, 554, 599, 619, 621, 643, 755, 815, 835, 858, 922, 925]}, "(0, ζ, 0)": {"ζ = 0": [-128, 0, 0, 0, 52, 75, 83, 103, 107, 127, 129, 131, 151, 154, 157, 166, 175, 177, 184, 189, 190, 206, 210, 213, 214, 221, 230, 240, 263, 267, 269, 273, 275, 275, 296, 309, 314, 316, 334, 336, 340, 341, 351, 351, 357, 358, 374, 379, 383, 384, 397, 398, 410, 423, 434, 436, 452, 456, 463, 466, 471, 484, 489, 523, 535, 549, 558, 593, 599, 629, 631, 634, 793, 813, 836, 850, 910, 927], "ζ = 1/4*": [33, 40, 67, 71, 83, 90, 92, 97, 127, 131, 143, 145, 145, 158, 164, 170, 174, 177, 184, 185, 192, 196, 212, 214, 227, 227, 233, 234, 253, 259, 266, 272, 276, 284, 292, 305, 312, 313, 330, 338, 339, 344, 349, 353, 361, 366, 369, 378, 381, 392, 397, 402, 403, 423, 430, 432, 447, 451, 458, 466, 474, 497, 507, 525, 532, 536, 568, 597, 602, 624, 627, 629, 801, 817, 836, 847, 911, 927], "ζ = 1/2": [54, 54, 71, 71, 95, 95, 123, 123, 132, 132, 158, 158, 164, 164, 175, 175, 182, 182, 194, 194, 201, 201, 220, 220, 230, 230, 236, 236, 239, 239, 270, 270, 283, 283, 291, 291, 312, 312, 315, 315, 346, 346, 356, 356, 364, 364, 368, 368, 382, 382, 410, 410, 413, 413, 431, 431, 440, 440, 457, 457, 507, 507, 516, 516, 528, 528, 587, 587, 618, 618, 619, 619, 818, 818, 837, 837, 920, 920]}, "(0, 0, ζ)": {"ζ = 0": [-222, 0, 0, 0, 52, 63, 75, 83, 105, 113, 127, 131, 143, 151, 154, 159, 177, 177, 181, 189, 190, 206, 213, 214, 214, 217, 237, 240, 263, 267, 269, 275, 275, 285, 293, 296, 316, 322, 328, 334, 337, 341, 351, 353, 357, 358, 363, 379, 383, 392, 397, 398, 401, 423, 429, 436, 450, 452, 463, 466, 469, 489, 522, 527, 531, 535, 558, 561, 599, 629, 631, 634, 681, 836, 845, 892, 910, 927], "ζ = 1/4*": [-221, 27, 42, 51, 60, 72, 85, 90, 95, 107, 126, 126, 134, 149, 149, 161, 164, 165, 178, 189, 199, 204, 208, 212, 220, 228, 235, 240, 249, 265, 274, 276, 281, 289, 297, 310, 318, 324, 327, 332, 339, 341, 348, 356, 358, 361, 361, 372, 384, 393, 395, 398, 408, 423, 428, 438, 449, 456, 463, 465, 469, 487, 517, 525, 530, 539, 557, 560, 597, 628, 632, 633, 681, 828, 856, 892, 909, 925], "ζ = 1/2": [-220, 36, 51, 72, 73, 83, 85, 92, 96, 111, 115, 131, 136, 137, 145, 149, 162, 166, 177, 192, 193, 201, 201, 209, 219, 230, 241, 242, 262, 262, 270, 271, 281, 298, 306, 306, 322, 329, 333, 334, 336, 336, 352, 355, 357, 361, 364, 368, 383, 391, 391, 400, 417, 424, 427, 444, 444, 460, 464, 466, 470, 481, 513, 523, 530, 540, 557, 561, 595, 628, 633, 634, 682, 823, 864, 892, 909, 923]}}, "density_of_states": {"bin_width_cm-1": 50, "percent_of_modes": [0, 7, 8, 10, 9, 9, 10, 10, 8, 5, 6, 3, 4, 0, 0, 1, 3, 1, 3], "percent_imaginary": 0.6}, "mean_frequency_cm-1": null, "zero_point_energy_meV_per_atom": null, "vibrational_entropy_J_per_K_mol_atoms": null, "isochoric_heat_capacity_J_per_K_mol_atoms": null}, "ground_state": {"method": "r²SCAN", "program": "our DFT code", "energy_above_hull_meV_per_atom": 0, "magnetic_order": "none"}, "notes_on_the_results": {"notes": ["There are imaginary modes at 4 of the 8 wavevectors that were calculated. The lowest calculated mode is 222i cm⁻¹ at Γ. It has 59% of its kinetic energy on Nb and 40% on O, and moves the atoms mostly along b. O moves furthest. So the crystal would distort at 0 K, unless zero-point motion prevents it. Heat can make such a structure stable, which harmonic phonons can't show.", "The optical frequencies at Γ are without the shift of the longitudinal modes, which takes none above the highest.", "The sums over the modes don't count as values, since they need every mode to be real. With every imaginary mode, which is 0.6% of all, taken as a real one of the same size, the sums over the zone give a mean frequency of 353 cm⁻¹, a zero-point energy of 65.7 meV per atom, and at 298 K an entropy of 19.7 and a heat capacity of 19.2 J/(K·mol of atoms). The lowest gap in the spectrum runs from 644 to 678 cm⁻¹."]}, "run_times": {"this_property": ["Our DFT code, r²SCAN single point, 196 runs: from 14 s (26 atoms, 64 k-points) to 1.8 min (52 atoms, 32 k-points) on 16 vCPUs (AMD EPYC), summing to 1.9 h.", "Our DFT code, r²SCAN DFPT permittivity and Born charges with their ground state (26 atoms, 24 k-points, further k-points of its own for the field's response): 32 s on 16 vCPUs (AMD EPYC).", "phonopy, phonon spectrum and thermal properties from given force constants (26 atoms): 8 s on 4 vCPUs (AMD EPYC).", "phonopy, phonon density of states from given force constants (26 atoms): 3 s on 4 vCPUs (AMD EPYC).", "phonopy, phonon dispersion from given force constants (26 atoms): 2 s on 4 vCPUs (AMD EPYC).", "Together these used 30 vCPU-hours."]}}